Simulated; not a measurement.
{"formula": "Rb3NdAc2Te6", "space_group": "C2/m", "property": "effective masses", "method": {"name": "r²SCAN+rVV10 without spin–orbit coupling or phonons, as the bare bands' conductivity masses, averaged over each edge's carriers at 300 K", "program": "Our DFT code and BoltzTraP2 26.3.1", "known_error": "We have no test with 4f electrons in the core, and in our tests against HSE06 with spin–orbit coupling, r²SCAN's mean masses were 8% off for the electrons of 12 semiconductors and 13% off for the holes of nine, which were mostly too light."}, "notes": ["A carrier's mass is the harmonic mean over directions.", "The distance to the next band is the least at one k-point, among the states within 0.1 eV of the edge.", "Spin–orbit coupling on its heavy atoms can change the masses markedly.", "Real 4f levels, which are left out, can lie within the gap, and then take the place of a band edge.", "Coordinates of k are in the reciprocal axes of the conventional cell.", "The remaining notes are on the crystal's structure and ground state.", "Nd is calculated as trivalent, with its 4f electrons held in the core, so their moment and levels are left out. Its PAW file is pslibrary's, regenerated with an added f projector that was set by agreement with VASP.", "The ground state leaves out spin–orbit coupling, which may narrow its gap.", "The gap in r²SCAN+rVV10 is typically 20 to 30% too narrow, by our tests."], "values": {"electron_mass_mₑ": 0.52, "electron_masses_by_direction_mₑ": {"along b": 0.45, "at 5° from a": 0.47, "at 5° from the normal to the ab plane": 0.68}, "electron_density_of_states_mass_mₑ": 1.2, "effective_density_of_conduction_states_at_300_K_per_cm3": 3.3e+19, "conduction_bottom_at": "zone-boundary point k = (0, 1, 0)", "distance_to_the_next_conduction_band_eV": 0.24, "hole_mass_mₑ": 0.78, "hole_masses_by_direction_mₑ": {"along a": 0.58, "along b": 0.58, "normal to the ab plane": 2.4}, "hole_density_of_states_mass_mₑ": 1.4, "effective_density_of_valence_states_at_300_K_per_cm3": 4.1e+19, "valence_top_at": "Γ", "distance_to_the_next_valence_band_eV": 0.0}, "structure": {"cell": {"a": 8.261, "b": 14.31, "c": 8.882, "beta": 108.08}, "sites": [["Rb", "2a", 0, 0, 0], ["Rb", "4g", 0, 0.3307, 0], ["Nd", "2d", 0, 0.5, 0.5], ["Ac", "4h", 0, 0.1663, 0.5], ["Te", "4i", 0.2495, 0, 0.7144], ["Te", "8j", 0.2322, 0.3388, 0.7134]], "relaxed_in": "r²SCAN+rVV10", "starting_structure": "a calculated one from the Alexandria database"}, "ground_state": {"method": "r²SCAN+rVV10", "program": "our DFT code", "energy_above_hull_meV_per_atom": 4, "magnetic_order_without_4f_moments": "none"}, "notes_on_the_results": {"notes": ["Two bands meet at the valence top, to within 5 meV."]}, "run_times": {"this_property": ["Our DFT code, r²SCAN+rVV10 single point with band energies, 6 runs (12 atoms, 3×3×3 k-mesh): from 24 s (bands at 38 k-points) to 2.6 min (bands at 320 k-points) on 16 vCPUs (Intel Xeon), summing to 8.7 min.", "BoltzTraP2, band interpolation and Boltzmann transport (12 atoms, 9 bands, 781 irreducible k-points): 24 s on 4 vCPUs (AMD EPYC).", "Together these used 2.3 vCPU-hours."]}}